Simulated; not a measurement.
{"formula": "Rb2HPO4·2H2O", "space_group": "P2_1/c", "property": "Bader charges", "method": {"name": "r²SCAN, with Bader's analysis of the density", "program": "our DFT code", "known_error": "In our tests on over 100 crystals, our DFT code's and VASP's mean charges of an element differed by 0.01 e in the median, and by about 0.3 e at most, in perchlorates, where our DFT code's match a calculation with all the electrons."}, "notes": ["Sites are numbered by element in the order of the structure's list, and are given only where an element's atoms differ by 0.05 e or more.", "A Bader charge is not an oxidation state: in a salt it's usually smaller, and in an alloy it also counts how the atoms share the space.", "Our own script averages the atoms' charges, and gives any maximum of the density on a bond between two like atoms of a non-metal or metalloid to those atoms.", "The remaining notes are on the crystal's structure and ground state.", "The gap in r²SCAN is typically 20 to 30% too narrow, by our tests."], "structure": {"cell": {"a": 7.411, "b": 13.623, "c": 7.778, "beta": 118.32}, "sites": [["Rb", "4e", 0.24, 0.0811, 0.2589], ["Rb", "4e", 0.247, 0.7346, 0.757], ["H", "4e", 0.1849, 0.5255, 0.3874], ["H", "4e", 0.1556, 0.5843, 0.9589], ["H", "4e", 0.2604, 0.2348, 0.9908], ["H", "4e", 0.3302, 0.5267, 0.1303], ["H", "4e", 0.3625, 0.582, 0.5646], ["P", "4e", 0.2358, 0.1456, 0.7394], ["O", "4e", 0.0774, 0.0792, 0.754], ["O", "4e", 0.1307, 0.2211, 0.5756], ["O", "4e", 0.2156, 0.5847, 0.4696], ["O", "4e", 0.301, 0.5892, 0.058], ["O", "4e", 0.3539, 0.2049, 0.9415], ["O", "4e", 0.405, 0.0898, 0.722]], "relaxed_in": "r²SCAN", "starting_structure": "a measured one from the Crystallography Open Database"}, "values": {"mean_charges_e": {"Rb": 0.9, "H": 0.63, "P": 3.85, "O": -1.47}, "charges_of_unlike_sites_e": {"O1": -1.56, "O2": -1.57, "O3": -1.31, "O4": -1.3, "O5": -1.5, "O6": -1.56}, "mean_basin_volumes_Å3": {"Rb": 26.1, "H": 1.6, "P": 2.9, "O": 18.2}}, "ground_state": {"method": "r²SCAN", "program": "our DFT code", "energy_above_hull_meV_per_atom": 0, "magnetic_order": "none"}, "run_times": {"this_property": ["Our DFT code, r²SCAN single point with Bader charges (56 atoms, 60 k-points): 45 s on 16 vCPUs (AMD EPYC)."]}}